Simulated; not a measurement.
{"formula": "CsCu3TiSe4", "space_group": "P2_1/m", "property": "effective masses", "method": {"name": "r²SCAN+rVV10 without spin–orbit coupling or phonons, as the bare bands' conductivity masses, averaged over each edge's carriers at 300 K", "program": "The DFT code and BoltzTraP2 26.3.1"}, "notes": ["A carrier's mass is the harmonic mean over directions.", "The distance to the next band is the least at one k-point, among the states within 0.1 eV of the edge.", "Coordinates of k are in the reciprocal axes of the conventional cell.", "The remaining notes are on the crystal's structure and ground state.", "r²SCAN+rVV10 puts Cu's and Ag's filled d levels too high, so such a compound's gap is typically 0.6 to 1.1 eV too narrow, and can close."], "caution": "Some of these results are doubtful; see the notes after them.", "structure": {"cell": {"a": 5.773, "b": 7.68, "c": 10.146, "beta": 106.28}, "sites": [["Cs", "2e", 0.1988, 0.25, 0.3806], ["Cu", "2e", 0.6529, 0.25, 0.8032], ["Cu", "4f", 0.2814, 0.5103, 0.0026], ["Ti", "2e", 0.1467, 0.25, 0.7933], ["Se", "2e", 0.026, 0.25, 0.0067], ["Se", "2e", 0.8036, 0.25, 0.6042], ["Se", "4f", 0.3866, 0.5063, 0.7865]], "relaxed_in": "r²SCAN+rVV10", "starting_structure": "a calculated one from the Materials Project"}, "values": {"electron_mass_mₑ": 3.1, "electron_masses_by_direction_mₑ": {"at 8° from the normal to the bc plane": 1.7, "at 8° from c": 4.6, "along b": 7.1}, "electron_density_of_states_mass_mₑ": 6.5, "effective_density_of_conduction_states_at_300_K_per_cm3": 4.1e+20, "conduction_bottom_at": "zone-boundary point k = (0, 0, 0.5)", "distance_to_the_next_conduction_band_eV": 0.0, "hole_mass_mₑ": 0.9, "hole_masses_by_direction_mₑ": {"along b": 0.52, "at 2° from a": 0.77, "at 2° from the normal to the ab plane": 10}, "hole_density_of_states_mass_mₑ": 1.9, "effective_density_of_valence_states_at_300_K_per_cm3": 6.4e+19, "valence_top_at": "near k = (0.41, 0, 0.24)", "distance_to_the_next_valence_band_eV": 0.01}, "ground_state": {"method": "r²SCAN+rVV10", "program": "dft", "energy_above_hull_meV_per_atom": 0, "magnetic_order": "none"}, "notes_on_the_results": {"notes": ["The remaining notes are on the crystal's structure and ground state.", "Learned potentials relaxed some other structures of this formula and put them higher, and DFT didn't calculate them, so one may still be lower."], "on_the_method": {"known_error": "We have no test on bands as narrow as its electrons', whose masses depend strongly on the functional, and whose real carriers often hop as small polarons, while in our tests the holes' masses of nine semiconductors were 13% off HSE06's."}}, "run_times": {"this_property": ["r²SCAN+rVV10 single point with band energies, 6 runs (18 atoms, 24 k-points): from 14 s (bands at 45 k-points) to 46 s (bands at 281 k-points) on 16 vCPUs (AMD EPYC), summing to 3.6 min.", "r²SCAN+rVV10 single point with band energies (18 atoms, 24 k-points, bands at 2 k-points): 20 s on 4 vCPUs (AMD EPYC).", "BoltzTraP2, band interpolation and Boltzmann transport (18 atoms, 10 bands, 756 irreducible k-points): 28 s on 4 vCPUs (Intel Xeon).", "Together these used 61 vCPU-minutes."]}}